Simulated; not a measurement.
{"material": "amorphous Sn₀.₆Hf₀.₄O₁.₄₅N₀.₃₆ on GaN", "family": "amorphous insulators on GaN and silicon carbide", "design": {"channel": "GaN", "host": "Sn", "guest": "Hf", "share": 0.4, "nitrogen": 0.2}, "what": "one periodic stack of amorphous Sn₀.₆Hf₀.₄O₁.₄₅N₀.₃₆ and GaN(0001), with two interfaces", "formula": "Ga120Hf16Sn24H18N136O65", "method": "Quenched from the melt with the learned potential PET-MAD, and partly relaxed in r²SCAN with the channel's inner planes held. The barriers use this stack's line-up, HSE06 edges for the channel, and dielectric-dependent PBE0 edges for the vibrating glass. The channel is two mirrored halves, whose backs are capped with hydrogen and face each other across a gap.", "check_against_measurements": {"summary": "Barriers for holes were compared with 18 photoemission values from three groups, mostly of simple oxides on GaN. A change of insulator within one group's values was 0.63 eV off, against 1.03 eV for predicting no change, but among the metal oxides alone it was hardly better than predicting no change. Barriers for electrons failed the same check (1.6 eV off, no better than no change), and oxynitrides, the interface's own dipole and the other properties are unchecked.", "properties": {"barrier for holes": {"bar": "missed, with an error in a change of 0.63 eV, where 0.5 was allowed and predicting no change gives 1.03", "least_change_taken_as_resolved": "0.65 eV"}}, "failed": {"barrier for electrons": "an error in a change of 1.63 eV, against a bar of 0.50 and 1.60 for predicting no change"}}, "caveats": ["By our own rule, a cell is partly crystallised if its cations' strongest Bragg peak is over half a perfect crystal's. Glassy ones have 0.15 to 0.4 of it, and some lie between.", "The hybrid's gaps of these glasses can miss those of real films by about 2 eV either way. Silica's is 9.9 eV against a measured 8.9 (Afanas'ev and Stesmans, 2000), and MgO's barriers on GaN are 2.3 eV for holes and 0.1 for electrons, against a measured 1.2 and 2.8 (Supardan and colleagues, 2019)."], "caution": "Some of these results are doubtful; see the notes after them.", "quench_ps": 13.8, "partly_crystallised": false, "strongest_bragg_peak_of_the_cations": 0.249, "barriers_ev": {"electrons": -0.477, "holes": 0.021}, "r2scan_gap_at_one_k_point_ev": 1.436, "largest_force_left_ev_angstrom": 0.089, "structure_from_learned_potential": {"lattice_angstrom": [[9.567, 5.524, 0.0], [-9.567, 5.524, 0.0], [0.0, 0.0, 46.589]], "sites_fractional": [["Ga", 0.9997, 0.4995, 0.6042], ["Ga", 0.1785, 0.8376, 0.6033], ["Ga", 0.9974, 0.9916, 0.6008], ["Ga", 0.1675, 0.3355, 0.5997], ["Ga", 0.3329, 0.6639, 0.6025], ["Ga", 0.3236, 0.1659, 0.6051], ["Ga", 0.4964, 0.4949, 0.5997], ["Ga", 0.6664, 0.8296, 0.5996], ["Ga", 0.5049, 0.9979, 0.604], ["Ga", 0.6635, 0.3297, 0.6023], ["Ga", 0.8291, 0.6609, 0.6016], ["Ga", 0.8393, 0.1635, 0.6044], ["N", 0.1656, 0.665, 0.589], ["N", 0.3413, 0.0064, 0.5895], ["N", 0.1599, 0.163, 0.5877], ["N", 0.3331, 0.4998, 0.587], ["N", 0.4988, 0.8309, 0.5882], ["N", 0.4959, 0.3266, 0.5883], ["N", 0.6651, 0.6625, 0.5871], ["N", 0.8338, 0.997, 0.5877], ["N", 0.6714, 0.1646, 0.5903], ["N", 0.8324, 0.4954, 0.5889], ["N", 0.0027, 0.8272, 0.5888], ["N", 0.9969, 0.333, 0.5886], ["Ga", 0.166, 0.6663, 0.5471], ["Ga", 0.3348, 0.0015, 0.5475], ["Ga", 0.1665, 0.1661, 0.5463], ["Ga", 0.3334, 0.5006, 0.5458], ["Ga", 0.4992, 0.8331, 0.5466], ["Ga", 0.499, 0.3314, 0.5467], ["Ga", 0.6668, 0.6661, 0.5458], ["Ga", 0.834, 0.0005, 0.5463], ["Ga", 0.6674, 0.166, 0.5476], ["Ga", 0.8336, 0.4992, 0.5469], ["Ga", 0.0008, 0.8323, 0.5468], ["Ga", 0.9986, 0.3333, 0.5469], ["N", 0.0, 0.5, 0.5327], ["N", 0.1667, 0.8333, 0.5327], ["N", 0.0, 0.0, 0.5327], ["N", 0.1667, 0.3333, 0.5327], ["N", 0.3333, 0.6667, 0.5327], ["N", 0.3333, 0.1667, 0.5327], ["N", 0.5, 0.5, 0.5327], ["N", 0.6667, 0.8333, 0.5327], ["N", 0.5, 0.0, 0.5327], ["N", 0.6667, 0.3333, 0.5327], ["N", 0.8333, 0.6667, 0.5327], ["N", 0.8333, 0.1667, 0.5327], ["Ga", 0.0, 0.5, 0.4907], ["Ga", 0.1667, 0.8333, 0.4907], ["Ga", 0.0, 0.0, 0.4907], ["Ga", 0.1667, 0.3333, 0.4907], ["Ga", 0.3333, 0.6667, 0.4907], ["Ga", 0.3333, 0.1667, 0.4907], ["Ga", 0.5, 0.5, 0.4907], ["Ga", 0.6667, 0.8333, 0.4907], ["Ga", 0.5, 0.0, 0.4907], ["Ga", 0.6667, 0.3333, 0.4907], ["Ga", 0.8333, 0.6667, 0.4907], ["Ga", 0.8333, 0.1667, 0.4907], ["N", 0.1667, 0.6667, 0.477], ["N", 0.3333, 1.0, 0.477], ["N", 0.1667, 0.1667, 0.477], ["N", 0.3333, 0.5, 0.477], ["N", 0.5, 0.8333, 0.477], ["N", 0.5, 0.3333, 0.477], ["N", 0.6667, 0.6667, 0.477], ["N", 0.8333, 1.0, 0.477], ["N", 0.6667, 0.1667, 0.477], ["N", 0.8333, 0.5, 0.477], ["N", 0.0, 0.8333, 0.477], ["N", 1.0, 0.3333, 0.477], ["Ga", 0.1667, 0.6667, 0.435], ["Ga", 0.3333, 1.0, 0.435], ["Ga", 0.1667, 0.1667, 0.435], ["Ga", 0.3333, 0.5, 0.435], ["Ga", 0.5, 0.8333, 0.435], ["Ga", 0.5, 0.3333, 0.435], ["Ga", 0.6667, 0.6667, 0.435], ["Ga", 0.8333, 1.0, 0.435], ["Ga", 0.6667, 0.1667, 0.435], ["Ga", 0.8333, 0.5, 0.435], ["Ga", 0.0, 0.8333, 0.435], ["Ga", 1.0, 0.3333, 0.435], ["N", 0.0, 0.5, 0.4213], ["N", 0.1667, 0.8333, 0.4213], ["N", 0.0, 0.0, 0.4213], ["N", 0.1667, 0.3333, 0.4213], ["N", 0.3333, 0.6667, 0.4213], ["N", 0.3333, 0.1667, 0.4213], ["N", 0.5, 0.5, 0.4213], ["N", 0.6667, 0.8333, 0.4213], ["N", 0.5, 0.0, 0.4213], ["N", 0.6667, 0.3333, 0.4213], ["N", 0.8333, 0.6667, 0.4213], ["N", 0.8333, 0.1667, 0.4213], ["Ga", 0.0, 0.5, 0.3792], ["Ga", 0.1667, 0.8333, 0.3792], ["Ga", 0.0, 0.0, 0.3792], ["Ga", 0.1667, 0.3333, 0.3792], ["Ga", 0.3333, 0.6667, 0.3792], ["Ga", 0.3333, 0.1667, 0.3792], ["Ga", 0.5, 0.5, 0.3792], ["Ga", 0.6667, 0.8333, 0.3792], ["Ga", 0.5, 0.0, 0.3792], ["Ga", 0.6667, 0.3333, 0.3792], ["Ga", 0.8333, 0.6667, 0.3792], ["Ga", 0.8333, 0.1667, 0.3792], ["N", 0.1667, 0.6667, 0.3655], ["N", 0.3333, 1.0, 0.3655], ["N", 0.1667, 0.1667, 0.3655], ["N", 0.3333, 0.5, 0.3655], ["N", 0.5, 0.8333, 0.3655], ["N", 0.5, 0.3333, 0.3655], ["N", 0.6667, 0.6667, 0.3655], ["N", 0.8333, 1.0, 0.3655], ["N", 0.6667, 0.1667, 0.3655], ["N", 0.8333, 0.5, 0.3655], ["N", 0.0, 0.8333, 0.3655], ["N", 1.0, 0.3333, 0.3655], ["H", 0.3333, 1.0, 0.3436], ["H", 0.1667, 0.1667, 0.3436], ["H", 0.3333, 0.5, 0.3436], ["H", 0.5, 0.8333, 0.3436], ["H", 0.6667, 0.6667, 0.3436], ["H", 0.6667, 0.1667, 0.3436], ["H", 0.8333, 0.5, 0.3436], ["H", 0.0, 0.8333, 0.3436], ["H", 1.0, 0.3333, 0.3436], ["Ga", 0.9973, 0.4972, 0.9998], ["Ga", 0.1665, 0.8314, 0.0018], ["Ga", 0.9978, 0.0011, 0.0016], ["Ga", 0.1648, 0.334, 0.9993], ["Ga", 0.3348, 0.6683, 0.001], ["Ga", 0.3275, 0.1629, 0.0014], ["Ga", 0.4984, 0.5002, 0.0021], ["Ga", 0.6648, 0.8355, 0.9965], ["Ga", 0.4998, 0.0011, 0.9986], ["Ga", 0.6624, 0.332, 0.9996], ["Ga", 0.8325, 0.6691, 0.997], ["Ga", 0.8304, 0.1684, 0.9981], ["N", 0.1657, 0.6646, 0.0144], ["N", 0.3335, 0.9982, 0.0139], ["N", 0.1637, 0.1671, 0.0147], ["N", 0.331, 0.4997, 0.0139], ["N", 0.5007, 0.8359, 0.0135], ["N", 0.4971, 0.332, 0.0145], ["N", 0.6667, 0.6694, 0.013], ["N", 0.8294, 0.0001, 0.0131], ["N", 0.6647, 0.1671, 0.0135], ["N", 0.8295, 0.5009, 0.0124], ["N", 0.9989, 0.8333, 0.0136], ["N", 0.9971, 0.3313, 0.014], ["Ga", 0.1664, 0.6659, 0.0559], ["Ga", 0.3342, 0.9998, 0.0557], ["Ga", 0.1663, 0.1671, 0.056], ["Ga", 0.3325, 0.4996, 0.0557], ["Ga", 0.5011, 0.8342, 0.0551], ["Ga", 0.5002, 0.3331, 0.0559], ["Ga", 0.6678, 0.6683, 0.0549], ["Ga", 0.8319, 0.9999, 0.055], ["Ga", 0.6668, 0.1666, 0.0552], ["Ga", 0.8328, 0.5005, 0.0547], ["Ga", 0.9993, 0.8328, 0.0555], ["Ga", 0.9994, 0.3326, 0.0553], ["N", 0.0, 0.5, 0.0695], ["N", 0.1667, 0.8333, 0.0695], ["N", 0.0, 0.0, 0.0695], ["N", 0.1667, 0.3333, 0.0695], ["N", 0.3333, 0.6667, 0.0695], ["N", 0.3333, 0.1667, 0.0695], ["N", 0.5, 0.5, 0.0695], ["N", 0.6667, 0.8333, 0.0695], ["N", 0.5, 0.0, 0.0695], ["N", 0.6667, 0.3333, 0.0695], ["N", 0.8333, 0.6667, 0.0695], ["N", 0.8333, 0.1667, 0.0695], ["Ga", 0.0, 0.5, 0.1115], ["Ga", 0.1667, 0.8333, 0.1115], ["Ga", 0.0, 0.0, 0.1115], ["Ga", 0.1667, 0.3333, 0.1115], ["Ga", 0.3333, 0.6667, 0.1115], ["Ga", 0.3333, 0.1667, 0.1115], ["Ga", 0.5, 0.5, 0.1115], ["Ga", 0.6667, 0.8333, 0.1115], ["Ga", 0.5, 0.0, 0.1115], ["Ga", 0.6667, 0.3333, 0.1115], ["Ga", 0.8333, 0.6667, 0.1115], ["Ga", 0.8333, 0.1667, 0.1115], ["N", 0.1667, 0.6667, 0.1252], ["N", 0.3333, 1.0, 0.1252], ["N", 0.1667, 0.1667, 0.1252], ["N", 0.3333, 0.5, 0.1252], ["N", 0.5, 0.8333, 0.1252], ["N", 0.5, 0.3333, 0.1252], ["N", 0.6667, 0.6667, 0.1252], ["N", 0.8333, 1.0, 0.1252], ["N", 0.6667, 0.1667, 0.1252], ["N", 0.8333, 0.5, 0.1252], ["N", 0.0, 0.8333, 0.1252], ["N", 1.0, 0.3333, 0.1252], ["Ga", 0.1667, 0.6667, 0.1672], ["Ga", 0.3333, 1.0, 0.1672], ["Ga", 0.1667, 0.1667, 0.1672], ["Ga", 0.3333, 0.5, 0.1672], ["Ga", 0.5, 0.8333, 0.1672], ["Ga", 0.5, 0.3333, 0.1672], ["Ga", 0.6667, 0.6667, 0.1672], ["Ga", 0.8333, 1.0, 0.1672], ["Ga", 0.6667, 0.1667, 0.1672], ["Ga", 0.8333, 0.5, 0.1672], ["Ga", 0.0, 0.8333, 0.1672], ["Ga", 1.0, 0.3333, 0.1672], ["N", 0.0, 0.5, 0.181], ["N", 0.1667, 0.8333, 0.181], ["N", 0.0, 0.0, 0.181], ["N", 0.1667, 0.3333, 0.181], ["N", 0.3333, 0.6667, 0.181], ["N", 0.3333, 0.1667, 0.181], ["N", 0.5, 0.5, 0.181], ["N", 0.6667, 0.8333, 0.181], ["N", 0.5, 0.0, 0.181], ["N", 0.6667, 0.3333, 0.181], ["N", 0.8333, 0.6667, 0.181], ["N", 0.8333, 0.1667, 0.181], ["Ga", 0.0, 0.5, 0.223], ["Ga", 0.1667, 0.8333, 0.223], ["Ga", 0.0, 0.0, 0.223], ["Ga", 0.1667, 0.3333, 0.223], ["Ga", 0.3333, 0.6667, 0.223], ["Ga", 0.3333, 0.1667, 0.223], ["Ga", 0.5, 0.5, 0.223], ["Ga", 0.6667, 0.8333, 0.223], ["Ga", 0.5, 0.0, 0.223], ["Ga", 0.6667, 0.3333, 0.223], ["Ga", 0.8333, 0.6667, 0.223], ["Ga", 0.8333, 0.1667, 0.223], ["N", 0.1667, 0.6667, 0.2367], ["N", 0.3333, 1.0, 0.2367], ["N", 0.1667, 0.1667, 0.2367], ["N", 0.3333, 0.5, 0.2367], ["N", 0.5, 0.8333, 0.2367], ["N", 0.5, 0.3333, 0.2367], ["N", 0.6667, 0.6667, 0.2367], ["N", 0.8333, 1.0, 0.2367], ["N", 0.6667, 0.1667, 0.2367], ["N", 0.8333, 0.5, 0.2367], ["N", 0.0, 0.8333, 0.2367], ["N", 1.0, 0.3333, 0.2367], ["H", 0.3333, 1.0, 0.2586], ["H", 0.1667, 0.1667, 0.2586], ["H", 0.3333, 0.5, 0.2586], ["H", 0.5, 0.8333, 0.2586], ["H", 0.6667, 0.6667, 0.2586], ["H", 0.6667, 0.1667, 0.2586], ["H", 0.8333, 0.5, 0.2586], ["H", 0.0, 0.8333, 0.2586], ["H", 1.0, 0.3333, 0.2586], ["O", 0.6579, 0.3553, 0.7431], ["O", 0.6082, 0.7675, 0.6905], ["O", 0.3758, 0.3219, 0.7357], ["Sn", 0.8633, 0.0771, 0.7724], ["N", 0.1296, 0.9681, 0.906], ["N", 0.4998, 0.6666, 0.9077], ["Sn", 0.1839, 0.5173, 0.6658], ["Hf", 0.6776, 0.1797, 0.9346], ["N", 0.6197, 0.4786, 0.6881], ["Sn", 0.4728, 0.3033, 0.6636], ["Sn", 0.8209, 0.4835, 0.6701], ["N", 0.8287, 0.1725, 0.9573], ["Hf", 0.4595, 0.3118, 0.9402], ["Hf", 0.6454, 0.1845, 0.7192], ["N", 0.8365, 0.6911, 0.9561], ["O", 0.2692, 0.7283, 0.8017], ["O", 0.2505, 0.5323, 0.742], ["Hf", 0.9797, 0.4783, 0.8864], ["Sn", 0.8555, 0.6897, 0.8404], ["Sn", 0.0967, 0.5816, 0.8214], ["N", 0.2881, 0.1921, 0.6438], ["O", 0.8998, 0.0151, 0.6895], ["O", 0.3444, 0.5158, 0.6928], ["Hf", 0.9959, 0.1689, 0.9414], ["O", 0.6372, 0.5814, 0.8524], ["Sn", 0.1818, 0.8291, 0.8831], ["O", 0.3091, 0.792, 0.9129], ["N", 0.2769, 0.7449, 0.6984], ["O", 0.6774, 0.8228, 0.6391], ["O", 0.6238, 0.494, 0.9124], ["O", 0.6539, 0.3381, 0.6423], ["Sn", 0.6501, 0.6566, 0.9388], ["O", 0.1538, 0.3518, 0.6388], ["Hf", 0.6544, 0.3898, 0.8815], ["O", 0.8529, 0.9089, 0.753], ["O", 0.5993, 0.0752, 0.8154], ["O", 0.3187, 0.3086, 0.9089], ["O", 0.4794, 0.3086, 0.8542], ["O", 0.5979, 0.9985, 0.699], ["O", 0.8609, 0.1314, 0.6432], ["O", 0.4943, 0.4916, 0.6391], ["O", 0.5034, 0.4903, 0.9621], ["O", 0.3227, 0.1619, 0.9627], ["O", 0.628, 0.3021, 0.9598], ["O", 0.1785, 0.1683, 0.7007], ["Sn", 0.9947, 0.9897, 0.8774], ["Sn", 0.639, 0.6466, 0.662], ["Hf", 0.5355, 0.0184, 0.8621], ["N", 0.1423, 0.9326, 0.7287], ["O", 0.2952, 0.3188, 0.8035], ["O", 0.5984, 0.012, 0.9043], ["Sn", 0.149, 0.3194, 0.8305], ["O", 0.8432, 0.5302, 0.8647], ["Hf", 0.0861, 0.1727, 0.6617], ["O", 0.6825, 0.226, 0.859], ["N", 0.9583, 0.6684, 0.6929], ["O", 0.1571, 0.3209, 0.9602], ["O", 0.9322, 0.1594, 0.8113], ["O", 0.7959, 0.349, 0.9066], ["O", 0.0338, 0.6665, 0.9102], ["O", 0.1558, 0.8149, 0.9618], ["Hf", 0.3341, 0.6142, 0.7813], ["Sn", 0.5958, 0.7287, 0.8682], ["O", 0.152, 0.1545, 0.8557], ["O", 0.4307, 0.7981, 0.7551], ["Sn", 0.161, 0.6459, 0.9407], ["O", 0.0049, 0.9789, 0.6413], ["N", 0.8205, 0.6548, 0.6428], ["O", 0.0059, 0.4971, 0.9612], ["O", 0.0767, 0.3379, 0.6901], ["Hf", 0.1026, 0.727, 0.7236], ["O", 0.5028, 0.2158, 0.9062], ["Sn", 0.584, 0.4836, 0.7313], ["O", 0.822, 0.7941, 0.811], ["Sn", 0.3155, 0.4814, 0.8956], ["N", 0.446, 0.1331, 0.6932], ["N", 0.648, 0.8258, 0.9559], ["O", 0.4995, 0.6315, 0.8028], ["Sn", 0.543, 0.9798, 0.7771], ["N", 0.9969, 0.381, 0.8475], ["O", 0.1514, 0.4574, 0.7988], ["Hf", 0.6897, 0.7241, 0.7794], ["O", 0.7641, 0.6329, 0.7502], ["O", 0.1373, 0.6526, 0.8616], ["O", 0.7838, 0.3165, 0.6931], ["O", 0.5242, 0.6216, 0.7448], ["O", 0.0425, 0.1801, 0.7465], ["Sn", 0.0022, 0.9996, 0.7237], ["O", 0.5164, 0.0072, 0.9585], ["Sn", 0.0119, 0.8062, 0.659], ["Sn", 0.4735, 0.4498, 0.8238], ["O", 0.0019, 0.0076, 0.9609], ["O", 0.5312, 0.9824, 0.6438], ["O", 0.7229, 0.1169, 0.7526], ["O", 0.1425, 0.4811, 0.9095], ["O", 0.8027, 0.824, 0.8745], ["O", 0.3366, 0.682, 0.961], ["Sn", 0.2072, 0.3533, 0.7227], ["O", 0.9399, 0.6147, 0.81], ["O", 0.6762, 0.9076, 0.786], ["O", 0.9604, 0.1219, 0.9003], ["O", 0.6429, 0.5037, 0.7967], ["N", 0.3286, 0.4773, 0.8525], ["Sn", 0.0175, 0.8485, 0.9406], ["O", 0.8193, 0.3397, 0.7911], ["O", 0.9974, 0.5018, 0.6454], ["N", 0.2018, 0.8638, 0.6438], ["O", 0.457, 0.0711, 0.7519], ["O", 0.5403, 0.8493, 0.8505], ["N", 0.3457, 0.9982, 0.8645], ["Hf", 0.3241, 0.1628, 0.8781], ["Sn", 0.8088, 0.2433, 0.8262], ["Hf", 0.4318, 0.7004, 0.7159], ["O", 0.9965, 0.5869, 0.7524], ["Hf", 0.8145, 0.4987, 0.7739], ["O", 0.3275, 0.6638, 0.6415], ["Sn", 0.3697, 0.9243, 0.6716], ["Hf", 0.7137, 0.9761, 0.6687], ["O", 0.0361, 0.8451, 0.8549], ["Sn", 0.4936, 0.8396, 0.9338], ["Hf", 0.3326, 0.1172, 0.729]]}, "structure_after_r2scan": {"lattice_angstrom": [[9.567, 5.524, 0.0], [-9.567, 5.524, 0.0], [0.0, 0.0, 46.589]], "sites_fractional": [["Ga", 0.0003, 0.5003, 0.604], ["Ga", 0.1795, 0.8386, 0.6032], ["Ga", 0.998, 0.9927, 0.6008], ["Ga", 0.1679, 0.3367, 0.5997], ["Ga", 0.3337, 0.6651, 0.6024], ["Ga", 0.3246, 0.1671, 0.6052], ["Ga", 0.4974, 0.4964, 0.5997], ["Ga", 0.6673, 0.8309, 0.5995], ["Ga", 0.5057, 0.9986, 0.6038], ["Ga", 0.6642, 0.3304, 0.6022], ["Ga", 0.8299, 0.6616, 0.6014], ["Ga", 0.8401, 0.1643, 0.6042], ["N", 0.1663, 0.6657, 0.589], ["N", 0.3422, 0.0073, 0.5896], ["N", 0.1607, 0.1643, 0.5879], ["N", 0.3339, 0.5008, 0.5871], ["N", 0.4997, 0.8318, 0.5883], ["N", 0.4968, 0.328, 0.5884], ["N", 0.6662, 0.6637, 0.5871], ["N", 0.8346, 0.9979, 0.5877], ["N", 0.6721, 0.1655, 0.5903], ["N", 0.8329, 0.496, 0.589], ["N", 0.0034, 0.8283, 0.5889], ["N", 0.9977, 0.3342, 0.5887], ["Ga", 0.1661, 0.6663, 0.547], ["Ga", 0.3351, 0.0017, 0.5474], ["Ga", 0.1665, 0.1663, 0.5463], ["Ga", 0.3334, 0.5007, 0.5458], ["Ga", 0.4992, 0.8332, 0.5465], ["Ga", 0.4991, 0.3315, 0.5467], ["Ga", 0.6668, 0.6662, 0.5457], ["Ga", 0.8341, 0.0006, 0.5462], ["Ga", 0.6675, 0.1661, 0.5475], ["Ga", 0.8337, 0.4992, 0.5468], ["Ga", 0.0009, 0.8325, 0.5467], ["Ga", 0.9987, 0.3334, 0.5468], ["N", 0.0, 0.5, 0.5327], ["N", 0.1667, 0.8333, 0.5327], ["N", 0.0, 0.0, 0.5327], ["N", 0.1667, 0.3333, 0.5327], ["N", 0.3333, 0.6667, 0.5327], ["N", 0.3333, 0.1667, 0.5327], ["N", 0.5, 0.5, 0.5327], ["N", 0.6667, 0.8333, 0.5327], ["N", 0.5, 0.0, 0.5327], ["N", 0.6667, 0.3333, 0.5327], ["N", 0.8333, 0.6667, 0.5327], ["N", 0.8333, 0.1667, 0.5327], ["Ga", 0.0, 0.5, 0.4907], ["Ga", 0.1667, 0.8333, 0.4907], ["Ga", 0.0, 0.0, 0.4907], ["Ga", 0.1667, 0.3333, 0.4907], ["Ga", 0.3333, 0.6667, 0.4907], ["Ga", 0.3333, 0.1667, 0.4907], ["Ga", 0.5, 0.5, 0.4907], ["Ga", 0.6667, 0.8333, 0.4907], ["Ga", 0.5, 0.0, 0.4907], ["Ga", 0.6667, 0.3333, 0.4907], ["Ga", 0.8333, 0.6667, 0.4907], ["Ga", 0.8333, 0.1667, 0.4907], ["N", 0.1667, 0.6667, 0.477], ["N", 0.3333, 1.0, 0.477], ["N", 0.1667, 0.1667, 0.477], ["N", 0.3333, 0.5, 0.477], ["N", 0.5, 0.8333, 0.477], ["N", 0.5, 0.3333, 0.477], ["N", 0.6667, 0.6667, 0.477], ["N", 0.8333, 1.0, 0.477], ["N", 0.6667, 0.1667, 0.477], ["N", 0.8333, 0.5, 0.477], ["N", 0.0, 0.8333, 0.477], ["N", 1.0, 0.3333, 0.477], ["Ga", 0.1667, 0.6667, 0.435], ["Ga", 0.3333, 1.0, 0.435], ["Ga", 0.1667, 0.1667, 0.435], ["Ga", 0.3333, 0.5, 0.435], ["Ga", 0.5, 0.8333, 0.435], ["Ga", 0.5, 0.3333, 0.435], ["Ga", 0.6667, 0.6667, 0.435], ["Ga", 0.8333, 1.0, 0.435], ["Ga", 0.6667, 0.1667, 0.435], ["Ga", 0.8333, 0.5, 0.435], ["Ga", 0.0, 0.8333, 0.435], ["Ga", 1.0, 0.3333, 0.435], ["N", 0.0, 0.5, 0.4213], ["N", 0.1667, 0.8333, 0.4213], ["N", 0.0, 0.0, 0.4213], ["N", 0.1667, 0.3333, 0.4213], ["N", 0.3333, 0.6667, 0.4213], ["N", 0.3333, 0.1667, 0.4213], ["N", 0.5, 0.5, 0.4213], ["N", 0.6667, 0.8333, 0.4213], ["N", 0.5, 0.0, 0.4213], ["N", 0.6667, 0.3333, 0.4213], ["N", 0.8333, 0.6667, 0.4213], ["N", 0.8333, 0.1667, 0.4213], ["Ga", 0.0, 0.5, 0.3792], ["Ga", 0.1667, 0.8333, 0.3792], ["Ga", 0.0, 0.0, 0.3792], ["Ga", 0.1667, 0.3333, 0.3792], ["Ga", 0.3333, 0.6667, 0.3792], ["Ga", 0.3333, 0.1667, 0.3792], ["Ga", 0.5, 0.5, 0.3792], ["Ga", 0.6667, 0.8333, 0.3792], ["Ga", 0.5, 0.0, 0.3792], ["Ga", 0.6667, 0.3333, 0.3792], ["Ga", 0.8333, 0.6667, 0.3792], ["Ga", 0.8333, 0.1667, 0.3792], ["N", 0.1667, 0.6667, 0.3655], ["N", 0.3333, 1.0, 0.3655], ["N", 0.1667, 0.1667, 0.3655], ["N", 0.3333, 0.5, 0.3655], ["N", 0.5, 0.8333, 0.3655], ["N", 0.5, 0.3333, 0.3655], ["N", 0.6667, 0.6667, 0.3655], ["N", 0.8333, 1.0, 0.3655], ["N", 0.6667, 0.1667, 0.3655], ["N", 0.8333, 0.5, 0.3655], ["N", 0.0, 0.8333, 0.3655], ["N", 1.0, 0.3333, 0.3655], ["H", 0.3333, 1.0, 0.3436], ["H", 0.1667, 0.1667, 0.3436], ["H", 0.3333, 0.5, 0.3436], ["H", 0.5, 0.8333, 0.3436], ["H", 0.6667, 0.6667, 0.3436], ["H", 0.6667, 0.1667, 0.3436], ["H", 0.8333, 0.5, 0.3436], ["H", 0.0, 0.8333, 0.3436], ["H", 1.0, 0.3333, 0.3436], ["Ga", 0.9992, 0.4993, 1.0], ["Ga", 0.168, 0.8335, 0.002], ["Ga", 0.9991, 0.0033, 0.0019], ["Ga", 0.1664, 0.3358, 0.9998], ["Ga", 0.3361, 0.6702, 0.0013], ["Ga", 0.3289, 0.1649, 0.0015], ["Ga", 0.4999, 0.502, 0.0023], ["Ga", 0.6659, 0.8371, 0.997], ["Ga", 0.5015, 0.003, 0.9989], ["Ga", 0.6636, 0.3334, 0.9999], ["Ga", 0.8342, 0.6711, 0.9973], ["Ga", 0.833, 0.1706, 0.9983], ["N", 0.1671, 0.6667, 0.0144], ["N", 0.335, 0.0003, 0.0138], ["N", 0.1652, 0.1688, 0.0148], ["N", 0.3328, 0.5019, 0.0139], ["N", 0.502, 0.8377, 0.0136], ["N", 0.4985, 0.3336, 0.0144], ["N", 0.6684, 0.6711, 0.0131], ["N", 0.8308, 0.0018, 0.0131], ["N", 0.6667, 0.1689, 0.0134], ["N", 0.831, 0.5023, 0.0124], ["N", 0.0004, 0.8354, 0.0136], ["N", 0.999, 0.3337, 0.0141], ["Ga", 0.1665, 0.666, 0.056], ["Ga", 0.3344, 0.0, 0.0558], ["Ga", 0.1664, 0.1673, 0.0561], ["Ga", 0.3326, 0.4998, 0.0559], ["Ga", 0.5012, 0.8345, 0.0553], ["Ga", 0.5003, 0.3333, 0.056], ["Ga", 0.6679, 0.6684, 0.0551], ["Ga", 0.832, 0.0002, 0.0551], ["Ga", 0.667, 0.1668, 0.0553], ["Ga", 0.8329, 0.5006, 0.0549], ["Ga", 0.9993, 0.833, 0.0557], ["Ga", 0.9995, 0.3328, 0.0554], ["N", 0.0, 0.5, 0.0695], ["N", 0.1667, 0.8333, 0.0695], ["N", 0.0, 0.0, 0.0695], ["N", 0.1667, 0.3333, 0.0695], ["N", 0.3333, 0.6667, 0.0695], ["N", 0.3333, 0.1667, 0.0695], ["N", 0.5, 0.5, 0.0695], ["N", 0.6667, 0.8333, 0.0695], ["N", 0.5, 0.0, 0.0695], ["N", 0.6667, 0.3333, 0.0695], ["N", 0.8333, 0.6667, 0.0695], ["N", 0.8333, 0.1667, 0.0695], ["Ga", 0.0, 0.5, 0.1115], ["Ga", 0.1667, 0.8333, 0.1115], ["Ga", 0.0, 0.0, 0.1115], ["Ga", 0.1667, 0.3333, 0.1115], ["Ga", 0.3333, 0.6667, 0.1115], ["Ga", 0.3333, 0.1667, 0.1115], ["Ga", 0.5, 0.5, 0.1115], ["Ga", 0.6667, 0.8333, 0.1115], ["Ga", 0.5, 0.0, 0.1115], ["Ga", 0.6667, 0.3333, 0.1115], ["Ga", 0.8333, 0.6667, 0.1115], ["Ga", 0.8333, 0.1667, 0.1115], ["N", 0.1667, 0.6667, 0.1252], ["N", 0.3333, 1.0, 0.1252], ["N", 0.1667, 0.1667, 0.1252], ["N", 0.3333, 0.5, 0.1252], ["N", 0.5, 0.8333, 0.1252], ["N", 0.5, 0.3333, 0.1252], ["N", 0.6667, 0.6667, 0.1252], ["N", 0.8333, 1.0, 0.1252], ["N", 0.6667, 0.1667, 0.1252], ["N", 0.8333, 0.5, 0.1252], ["N", 0.0, 0.8333, 0.1252], ["N", 1.0, 0.3333, 0.1252], ["Ga", 0.1667, 0.6667, 0.1672], ["Ga", 0.3333, 1.0, 0.1672], ["Ga", 0.1667, 0.1667, 0.1672], ["Ga", 0.3333, 0.5, 0.1672], ["Ga", 0.5, 0.8333, 0.1672], ["Ga", 0.5, 0.3333, 0.1672], ["Ga", 0.6667, 0.6667, 0.1672], ["Ga", 0.8333, 1.0, 0.1672], ["Ga", 0.6667, 0.1667, 0.1672], ["Ga", 0.8333, 0.5, 0.1672], ["Ga", 0.0, 0.8333, 0.1672], ["Ga", 1.0, 0.3333, 0.1672], ["N", 0.0, 0.5, 0.181], ["N", 0.1667, 0.8333, 0.181], ["N", 0.0, 0.0, 0.181], ["N", 0.1667, 0.3333, 0.181], ["N", 0.3333, 0.6667, 0.181], ["N", 0.3333, 0.1667, 0.181], ["N", 0.5, 0.5, 0.181], ["N", 0.6667, 0.8333, 0.181], ["N", 0.5, 0.0, 0.181], ["N", 0.6667, 0.3333, 0.181], ["N", 0.8333, 0.6667, 0.181], ["N", 0.8333, 0.1667, 0.181], ["Ga", 0.0, 0.5, 0.223], ["Ga", 0.1667, 0.8333, 0.223], ["Ga", 0.0, 0.0, 0.223], ["Ga", 0.1667, 0.3333, 0.223], ["Ga", 0.3333, 0.6667, 0.223], ["Ga", 0.3333, 0.1667, 0.223], ["Ga", 0.5, 0.5, 0.223], ["Ga", 0.6667, 0.8333, 0.223], ["Ga", 0.5, 0.0, 0.223], ["Ga", 0.6667, 0.3333, 0.223], ["Ga", 0.8333, 0.6667, 0.223], ["Ga", 0.8333, 0.1667, 0.223], ["N", 0.1667, 0.6667, 0.2367], ["N", 0.3333, 1.0, 0.2367], ["N", 0.1667, 0.1667, 0.2367], ["N", 0.3333, 0.5, 0.2367], ["N", 0.5, 0.8333, 0.2367], ["N", 0.5, 0.3333, 0.2367], ["N", 0.6667, 0.6667, 0.2367], ["N", 0.8333, 1.0, 0.2367], ["N", 0.6667, 0.1667, 0.2367], ["N", 0.8333, 0.5, 0.2367], ["N", 0.0, 0.8333, 0.2367], ["N", 1.0, 0.3333, 0.2367], ["H", 0.3333, 1.0, 0.2586], ["H", 0.1667, 0.1667, 0.2586], ["H", 0.3333, 0.5, 0.2586], ["H", 0.5, 0.8333, 0.2586], ["H", 0.6667, 0.6667, 0.2586], ["H", 0.6667, 0.1667, 0.2586], ["H", 0.8333, 0.5, 0.2586], ["H", 0.0, 0.8333, 0.2586], ["H", 1.0, 0.3333, 0.2586], ["O", 0.6582, 0.358, 0.743], ["O", 0.6112, 0.7698, 0.6905], ["O", 0.3784, 0.327, 0.7357], ["Sn", 0.8667, 0.0833, 0.7722], ["N", 0.1298, 0.9692, 0.9061], ["N", 0.5021, 0.6704, 0.9078], ["Sn", 0.185, 0.5185, 0.6656], ["Hf", 0.6823, 0.1832, 0.9351], ["N", 0.6225, 0.4825, 0.6882], ["Sn", 0.475, 0.3065, 0.6636], ["Sn", 0.8223, 0.487, 0.67], ["N", 0.8341, 0.1765, 0.9572], ["Hf", 0.4616, 0.3145, 0.9404], ["Hf", 0.6475, 0.1877, 0.7191], ["N", 0.8389, 0.6946, 0.9561], ["O", 0.269, 0.734, 0.8012], ["O", 0.2517, 0.5362, 0.7422], ["Hf", 0.9821, 0.4824, 0.8868], ["Sn", 0.8579, 0.6946, 0.8407], ["Sn", 0.0976, 0.5867, 0.8212], ["N", 0.2894, 0.1921, 0.6443], ["O", 0.9023, 0.0158, 0.6896], ["O", 0.3466, 0.52, 0.6931], ["Hf", 0.0021, 0.1748, 0.9412], ["O", 0.64, 0.5846, 0.8522], ["Sn", 0.1856, 0.8336, 0.883], ["O", 0.3121, 0.7951, 0.9129], ["N", 0.2795, 0.7498, 0.6988], ["O", 0.6801, 0.8258, 0.6392], ["O", 0.625, 0.4973, 0.9121], ["O", 0.6551, 0.3402, 0.6423], ["Sn", 0.6527, 0.66, 0.939], ["O", 0.1557, 0.3529, 0.639], ["Hf", 0.6575, 0.3941, 0.8815], ["O", 0.858, 0.915, 0.7533], ["O", 0.601, 0.0799, 0.8153], ["O", 0.3188, 0.3111, 0.9089], ["O", 0.4824, 0.3127, 0.8535], ["O", 0.6002, 0.9999, 0.6994], ["O", 0.8618, 0.1332, 0.6431], ["O", 0.4969, 0.4948, 0.6392], ["O", 0.5067, 0.4928, 0.9622], ["O", 0.3253, 0.165, 0.9627], ["O", 0.6298, 0.3039, 0.9598], ["O", 0.1815, 0.1729, 0.7009], ["Sn", 0.9979, 0.9932, 0.8774], ["Sn", 0.6424, 0.6493, 0.6619], ["Hf", 0.5395, 0.0227, 0.8623], ["N", 0.1456, 0.9373, 0.7288], ["O", 0.2969, 0.3242, 0.8036], ["O", 0.6008, 0.0165, 0.9045], ["Sn", 0.152, 0.3262, 0.8308], ["O", 0.8466, 0.5352, 0.865], ["Hf", 0.0902, 0.1744, 0.6615], ["O", 0.6851, 0.2298, 0.8588], ["N", 0.9593, 0.6724, 0.6932], ["O", 0.161, 0.3251, 0.9607], ["O", 0.9338, 0.1638, 0.811], ["O", 0.7982, 0.3522, 0.9066], ["O", 0.0373, 0.6693, 0.91], ["O", 0.1573, 0.8191, 0.9618], ["Hf", 0.3356, 0.6196, 0.7812], ["Sn", 0.5974, 0.7303, 0.8683], ["O", 0.154, 0.1586, 0.8553], ["O", 0.4354, 0.8032, 0.7553], ["Sn", 0.1641, 0.6519, 0.9409], ["O", 0.0078, 0.9815, 0.6414], ["N", 0.8226, 0.6561, 0.6428], ["O", 0.0092, 0.503, 0.9612], ["O", 0.0785, 0.3412, 0.6905], ["Hf", 0.1041, 0.7309, 0.7237], ["O", 0.5034, 0.2207, 0.9056], ["Sn", 0.5871, 0.4889, 0.7312], ["O", 0.8227, 0.7958, 0.8109], ["Sn", 0.3186, 0.4855, 0.8959], ["N", 0.4474, 0.1356, 0.6934], ["N", 0.6484, 0.8267, 0.9563], ["O", 0.5009, 0.6373, 0.8029], ["Sn", 0.5463, 0.9856, 0.777], ["N", 0.9988, 0.3855, 0.8474], ["O", 0.155, 0.4638, 0.7992], ["Hf", 0.6912, 0.7298, 0.7794], ["O", 0.7666, 0.6387, 0.7502], ["O", 0.1411, 0.6569, 0.8613], ["O", 0.7857, 0.3205, 0.6933], ["O", 0.5248, 0.6247, 0.7449], ["O", 0.0464, 0.1855, 0.7467], ["Sn", 0.0059, 0.0046, 0.7238], ["O", 0.5204, 0.0113, 0.9587], ["Sn", 0.014, 0.8083, 0.6589], ["Sn", 0.476, 0.4542, 0.8235], ["O", 0.0044, 0.0127, 0.9611], ["O", 0.5323, 0.9842, 0.6439], ["O", 0.7265, 0.1228, 0.7524], ["O", 0.1443, 0.4822, 0.9096], ["O", 0.8048, 0.8265, 0.8747], ["O", 0.3387, 0.6865, 0.9612], ["Sn", 0.2105, 0.3583, 0.7226], ["O", 0.939, 0.6176, 0.8101], ["O", 0.68, 0.9142, 0.7859], ["O", 0.9621, 0.1244, 0.9], ["O", 0.6424, 0.5072, 0.796], ["N", 0.3333, 0.4817, 0.8529], ["Sn", 0.0188, 0.8531, 0.9409], ["O", 0.819, 0.3433, 0.7911], ["O", 0.9982, 0.5037, 0.6455], ["N", 0.2028, 0.8646, 0.6437], ["O", 0.4592, 0.0747, 0.7518], ["O", 0.5467, 0.8551, 0.8508], ["N", 0.3495, 0.0026, 0.8646], ["Hf", 0.3282, 0.1689, 0.8774], ["Sn", 0.8116, 0.2479, 0.8261], ["Hf", 0.436, 0.7071, 0.7158], ["O", 0.9981, 0.5915, 0.7526], ["Hf", 0.8148, 0.5025, 0.774], ["O", 0.329, 0.665, 0.6415], ["Sn", 0.3704, 0.9274, 0.6715], ["Hf", 0.7156, 0.9785, 0.6686], ["O", 0.0385, 0.8496, 0.8547], ["Sn", 0.4967, 0.8437, 0.9341], ["Hf", 0.3345, 0.1224, 0.7291]]}, "definitions": "The barrier for holes is the channel's valence edge less the insulator's, and that for electrons is the insulator's conduction edge less the channel's. By our own rule, the glass's valence edge passes over one filled level for every 20 anions, which in oxides usually puts it 0.2 to 0.7 eV under the highest, and with nitrogen can put it further. Its conduction edge passes over up to as many empty levels that are spread over fewer than ten atoms.", "notes_on_the_results": {"known_limit": "Against 12 measured cases on GaN and SiC, ten of this method's conduction edges were within about 0.8 eV, as often high as low. MgO's was about 3 eV too low, and that of an oxide of Al and Ti 1.5 eV too high. So a change in the barrier for electrons between insulators was no better than predicting none. "}, "run_times": ["r²SCAN and HSE06 on the channel's crystal (4 atoms): 11 s on 16 vCPUs (Intel Xeon).", "melt, quench and vibrations of the glass with PET-MAD, 6 runs (107 atoms): 2,401 to 2,571 s each on 4 vCPUs (AMD EPYC).", "r²SCAN relaxation of the glass in the DFT code, 6 runs (107 atoms): 187 to 703 s each on 16 vCPUs (Intel Xeon).", "levels of the glass in the DFT code, once with HSE06 and twice with dielectric-dependent PBE0, 6 runs (107 atoms): 375 to 945 s each on 16 vCPUs (AMD EPYC, Intel Xeon).", "melt and quench of the insulator on the channel with PET-MAD, 10 runs (289 atoms): 753 to 5,205 s each on 16 vCPUs (AMD EPYC, Intel Xeon).", "r²SCAN relaxation of the stack in the DFT code, 10 runs (379 atoms): 431 to 2,331 s each on 16 vCPUs (AMD EPYC, Intel Xeon)."]}